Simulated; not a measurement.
{"formula": "LiTlPm2S4", "space_group": "Cmcm", "property": "effective masses", "method": {"name": "r²SCAN+rVV10 without spin–orbit coupling or phonons, as the bare bands' conductivity masses, averaged over each edge's carriers at 300 K", "program": "Our DFT code and BoltzTraP2 26.3.1", "known_error": "We have no test with 4f electrons in the core, and in our tests against HSE06 with spin–orbit coupling, r²SCAN's mean masses were 8% off for the electrons of 12 semiconductors and 13% off for the holes of nine, which were mostly too light."}, "notes": ["A carrier's mass is the harmonic mean over directions.", "The distance to the next band is the least at one k-point, among the states within 0.1 eV of the edge.", "Real 4f levels, which are left out, can lie within the gap, and then take the place of a band edge.", "Coordinates of k are in the reciprocal axes of the conventional cell.", "The remaining notes are on the crystal's structure and ground state.", "Pm is calculated as trivalent, with its 4f electrons held in the core, so their moment and levels are left out. Its PAW file is pslibrary's, regenerated with an added f projector that was set by agreement with VASP.", "The gap in r²SCAN+rVV10 is typically 20 to 30% too narrow, by our tests.", "The ground state's values with spin–orbit coupling are our DFT code's without it, plus the changes that VASP finds in r²SCAN, since our DFT code can't add it with our PAW files that hold 4f electrons in the core."], "values": {"electron_mass_mₑ": 0.67, "electron_masses_by_direction_mₑ": {"along a": 0.31, "along b": 0.9, "along c": 5.4}, "electron_density_of_states_mass_mₑ": 0.99, "effective_density_of_conduction_states_at_300_K_per_cm3": 2.5e+19, "conduction_bottom_at": "zone-boundary point k = (0, 1, 0)", "distance_to_the_next_conduction_band_eV": 0.0, "hole_mass_mₑ": 0.97, "hole_masses_by_direction_mₑ": {"along a": 0.55, "along b": 1.1, "along c": 2.8}, "hole_density_of_states_mass_mₑ": 1.1, "effective_density_of_valence_states_at_300_K_per_cm3": 3.1e+19, "valence_top_at": "Γ", "distance_to_the_next_valence_band_eV": 0.0}, "structure": {"cell": {"a": 4.097, "b": 13.631, "c": 14.183}, "sites": [["Li", "4c", 0, 0.1695, 0.25], ["Tl", "4c", 0, 0.8982, 0.25], ["Pm", "8f", 0, 0.3659, 0.5605], ["S", "4a", 0, 0, 0], ["S", "4c", 0, 0.5751, 0.25], ["S", "8f", 0, 0.2631, 0.1097]], "relaxed_in": "r²SCAN+rVV10", "starting_structure": "a calculated one from the Alexandria database"}, "ground_state": {"method": "r²SCAN+rVV10", "program": "our DFT code", "energy_above_hull_meV_per_atom": 17, "magnetic_order_without_4f_moments": "none"}, "run_times": {"this_property": ["Our DFT code, r²SCAN+rVV10 single point with band energies, 6 runs (16 atoms, 24 k-points): from 9 s (bands at 44 k-points) to 28 s (bands at 243 k-points) on 16 vCPUs (Intel Xeon), summing to 2.0 min.", "BoltzTraP2, band interpolation and Boltzmann transport (16 atoms, 5 bands, 422 irreducible k-points): 20 s on 4 vCPUs (Intel Xeon).", "Together these used 34 vCPU-minutes."]}}